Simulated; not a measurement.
{"material": "P2₁3 CoSi(100) on P2₁3 PdGa(100)", "family": "joints between two conductors", "design": {"substrate": "PdGa", "film": "CoSi", "fit": 1}, "method": "One abrupt interface between two stoichiometric slabs in vacuum, at 0 K, with the film strained to the substrate. Indices are on the axes of each space group's standard setting. Each crystal was relaxed beforehand in r²SCAN+rVV10 in VASP. The learned potential PET-MAD ranked its faces and endings, and with D3 chose the arrangement, and but for magnetic metals and some other magnets set the film's thinning and inner displacements and each slab's far face, which DFT holds as they are. r²SCAN+rVV10 in our DFT code (PAW, 480 eV, dipole correction) relaxed up to 6 Å on each side of the interface, and the same atoms of each slab alone, for up to three pairs of endings. The values are those of the pair with the highest work of separation less the cost of its two cuts, which is the potential's less what the bare slabs gain in DFT.", "check_against_measurements": {"summary": "The works were compared with published values for 30 pairs. The 6 pairs of solid elements, whose values rest on estimated surface energies, were 0.27 J/m² off (root mean square), but the 24 of a metal on a carbide, nitride or boride, mostly measured as liquid drops and then raised by 28% (the median by which the solid metals' calculated surface energies exceed their liquids' measured surface tensions), were 1.3 J/m² too high on average, and their differences hardly beat predicting none (1.15 against 1.26 J/m²). The work functions of 41 faces, nearly all of elements, were 0.31 eV off, and 0.11 eV too low on average. Works between other compounds, and the distance, are unchecked. About a fifth of the library was added after this comparison: most of its magnets, ordered alloys and semimetals, every crystal of over 24 atoms, and those with Pr, Nd or a noble gas.", "properties": {"work of separation": {"bar": "missed, with an error in a change of 1.18 J/m², against a bar of 0.45 and 1.44 for predicting no change", "least_change_taken_as_resolved": "1.45 J/m²"}, "contact potential": {"bar": "missed, with an error in a change of 0.41 eV, against a bar of 0.30 and 0.82 for predicting no change", "least_change_taken_as_resolved": "0.45 eV"}}}, "warnings": ["Nothing tests how far the two crystals would react in time, or whether this interface could be grown. Other faces, endings or oxygen contents can give very different values."], "substrate": {"formula": "PdGa", "space_group": "P2_13", "lattice_lengths_A": [4.889, 4.889, 4.889], "face": "(100)", "cells_in_the_ending": 1, "outer_planes_before_relaxing": "PdGa, PdGa at 1.0 Å, PdGa at 2.5 Å", "on_the_relaxed_bare_face": "each element's outermost atom lies at a depth of 0.0 Å for Ga and 0.0 Å for Pd", "bare_work_function_eV": 4.55}, "film": {"formula": "CoSi", "space_group": "P2_13", "lattice_lengths_A": [4.376, 4.376, 4.376], "face": "(100)", "cells_in_the_ending": 1, "outer_planes_before_relaxing": "CoSi, CoSi at 0.9 Å, CoSi at 2.2 Å", "on_the_relaxed_bare_face": "each element's outermost atom lies at a depth of 0.0 Å for Si and 0.0 Å for Co", "note": "The lattice lengths are the unstrained crystal's, and the bare levels the strained film's.", "bare_work_function_eV": 4.6}, "fit": "5 cells of CoSi(100) on 4 of PdGa(100), with [02-1] along [010], in 95.6 Å² and 200 atoms; the film is strained by −0.1% and −0.1% in the plane and +0.3% along its normal", "values": {"work_of_separation_J_per_m2": 2.48, "shortest_distance_across_A": 2.28, "contact_potential_eV": 0.05}, "standard_errors": {}, "definitions": {"work_of_separation_J_per_m2": "The energy to part the interface into two relaxed slabs, with the film still strained.", "shortest_distance_across_A": "The shortest distance between an atom of the substrate and one of the film.", "contact_potential_eV": "The film's work function less the substrate's, on the bare faces that join."}, "search": ["the learned potential PET-MAD, with D3's dispersion, relaxed 64 placings, and has a work of separation of 2.89 J/m² for this one", "PdGa ends, before relaxing and in one cell of its face, in PdGa, PdGa at 1.0 Å, PdGa at 2.5 Å", "CoSi ends, before relaxing and in one cell of its face, in CoSi, CoSi at 0.9 Å, CoSi at 2.2 Å", "CoSi is chiral, and the search may have laid it in either hand"], "other_endings": [], "bonding": "shortest distance across 2.28 Å (Co–Ga, the film's atom first); contacts within 1.17 times their covalent radii and 0.7 Å of both atoms' shortest: Co–Ga 8.4 per nm² at 2.28–2.76 Å, Si–Pd 8.4 per nm² at 2.35–2.81 Å, Co–Pd 10.5 per nm² at 2.46–3.09 Å, Si–Ga 3.1 per nm² at 2.47–2.66 Å", "structure": {"cell_A": [[9.779, 0.0, 0.0], [0.0, 9.779, 0.0], [0.0, 0.0, 38.4]], "symbols": "Pd Ga Ga Pd Pd Ga Ga Pd Pd Ga Ga Pd Pd Ga Ga Pd Pd Ga Ga Pd Pd Ga Ga Pd Pd Ga Ga Pd Pd Ga Ga Pd Pd Ga Ga Pd Pd Ga Ga Pd Pd Ga Ga Pd Pd Ga Ga Pd Pd Ga Ga Pd Pd Ga Ga Pd Pd Ga Ga Pd Pd Ga Ga Pd Pd Ga Ga Pd Pd Ga Ga Pd Pd Ga Ga Pd Pd Ga Ga Pd Co Si Si Co Co Si Si Co Co Si Si Co Co Si Si Co Co Si Si Co Co Si Si Co Co Si Si Co Co Si Si Co Co Si Si Co Co Si Si Co Co Si Si Co Co Si Si Co Co Si Si Co Co Si Si Co Co Si Si Co Co Si Si Co Co Si Si Co Co Si Si Co Co Si Si Co Co Si Si Co Co Si Si Co Co Si Si Co Co Si Si Co Co Si Si Co Co Si Si Co Co Si Si Co Co Si Si Co Co Si Si Co Co Si Si Co Co Si Si Co", "substrate_atoms": 80, "positions_from_the_learned_potential_A": [[0.78, 4.26, 7.29], [1.67, 1.85, 7.23], [3.24, 4.17, 7.92], [4.15, 1.75, 8.13], [1.73, 0.76, 9.63], [0.75, 3.23, 9.62], [4.11, 0.78, 10.5], [3.15, 3.18, 10.57], [0.7, 4.19, 11.97], [1.68, 1.68, 12.04], [3.17, 4.13, 12.93], [4.17, 1.75, 12.94], [1.73, 0.73, 14.4], [0.76, 3.2, 14.57], [4.15, 0.7, 15.23], [3.14, 3.15, 15.39], [0.77, 4.26, 17.0], [1.82, 1.89, 17.47], [3.35, 4.22, 17.72], [4.39, 1.65, 17.53], [0.78, 9.15, 7.29], [1.67, 6.74, 7.23], [3.24, 9.06, 7.92], [4.15, 6.64, 8.13], [1.73, 5.65, 9.63], [0.75, 8.12, 9.62], [4.11, 5.67, 10.5], [3.15, 8.07, 10.57], [0.7, 9.08, 11.97], [1.68, 6.57, 12.04], [3.18, 9.03, 12.9], [4.17, 6.63, 12.94], [1.69, 5.61, 14.42], [0.72, 8.14, 14.48], [4.12, 5.62, 15.25], [3.13, 8.07, 15.3], [0.67, 9.18, 16.92], [1.62, 6.7, 16.91], [3.08, 9.26, 17.58], [3.97, 6.69, 17.58], [5.67, 4.26, 7.29], [6.56, 1.85, 7.23], [8.13, 4.17, 7.92], [9.04, 1.75, 8.13], [6.62, 0.76, 9.63], [5.64, 3.23, 9.62], [9.0, 0.78, 10.5], [8.04, 3.18, 10.57], [5.59, 4.19, 11.97], [6.57, 1.68, 12.04], [8.09, 4.14, 12.93], [9.07, 1.75, 12.99], [6.65, 0.71, 14.43], [5.66, 3.19, 14.43], [9.06, 0.79, 15.38], [8.04, 3.16, 15.41], [5.61, 4.16, 16.75], [6.79, 1.5, 17.01], [7.88, 4.17, 17.71], [9.15, 1.87, 17.88], [5.67, 9.15, 7.29], [6.56, 6.74, 7.23], [8.13, 9.06, 7.92], [9.04, 6.64, 8.13], [6.62, 5.65, 9.63], [5.64, 8.12, 9.62], [9.0, 5.67, 10.5], [8.04, 8.07, 10.57], [5.59, 9.08, 11.97], [6.57, 6.57, 12.04], [8.09, 9.02, 12.95], [9.06, 6.62, 13.0], [6.63, 5.61, 14.43], [5.68, 8.07, 14.45], [9.03, 5.63, 15.41], [8.05, 8.0, 15.45], [5.61, 8.98, 16.81], [6.47, 6.55, 17.11], [8.02, 8.87, 17.8], [9.15, 6.67, 17.89], [7.41, 2.88, 31.1], [5.8, 4.58, 31.17], [8.43, 4.81, 30.52], [4.87, 2.65, 30.29], [6.67, 4.24, 29.01], [4.29, 4.46, 29.02], [5.64, 2.25, 28.21], [5.29, 6.33, 28.13], [7.4, 2.84, 26.88], [5.88, 4.57, 26.83], [8.44, 4.82, 26.03], [4.88, 2.69, 25.97], [6.69, 4.24, 24.7], [4.29, 4.45, 24.65], [5.64, 2.25, 23.84], [5.3, 6.34, 23.81], [7.4, 2.83, 22.54], [5.89, 4.58, 22.49], [8.46, 4.82, 21.66], [4.89, 2.69, 21.66], [6.67, 4.19, 20.38], [4.31, 4.44, 20.28], [5.65, 2.31, 19.48], [5.38, 6.32, 19.59], [9.36, 6.79, 31.1], [7.76, 8.49, 31.17], [0.61, 8.72, 30.52], [6.82, 6.56, 30.29], [8.63, 8.16, 29.01], [6.24, 8.37, 29.02], [7.6, 6.16, 28.21], [7.24, 0.47, 28.13], [9.36, 6.75, 26.88], [7.84, 8.48, 26.83], [0.62, 8.73, 26.03], [6.84, 6.6, 25.97], [8.64, 8.15, 24.7], [6.25, 8.36, 24.65], [7.6, 6.17, 23.84], [7.25, 0.47, 23.78], [9.36, 6.77, 22.53], [7.85, 8.51, 22.44], [0.64, 8.72, 21.63], [6.86, 6.61, 21.66], [8.66, 8.14, 20.32], [6.26, 8.39, 20.19], [7.6, 6.14, 19.58], [7.22, 0.55, 19.41], [3.5, 4.84, 31.1], [1.89, 6.54, 31.17], [4.52, 6.77, 30.52], [0.95, 4.61, 30.29], [2.76, 6.2, 29.01], [0.37, 6.41, 29.02], [1.73, 4.21, 28.21], [1.38, 8.29, 28.13], [3.49, 4.79, 26.88], [1.97, 6.53, 26.83], [4.53, 6.77, 26.03], [0.97, 4.65, 25.97], [2.78, 6.19, 24.7], [0.38, 6.41, 24.65], [1.72, 4.21, 23.85], [1.38, 8.29, 23.79], [3.49, 4.8, 22.56], [1.97, 6.54, 22.47], [4.55, 6.76, 21.7], [0.97, 4.66, 21.66], [2.78, 6.16, 20.37], [0.45, 6.41, 20.19], [1.67, 4.19, 19.51], [1.5, 8.3, 19.4], [5.45, 8.75, 31.1], [3.84, 0.67, 31.17], [6.48, 0.9, 30.52], [2.91, 8.52, 30.29], [4.72, 0.33, 29.01], [2.33, 0.54, 29.02], [3.69, 8.12, 28.21], [3.33, 2.42, 28.13], [5.45, 8.7, 26.88], [3.92, 0.66, 26.83], [6.49, 0.9, 26.03], [2.92, 8.56, 25.97], [4.73, 0.33, 24.7], [2.34, 0.54, 24.65], [3.68, 8.13, 23.84], [3.33, 2.43, 23.8], [5.45, 8.72, 22.53], [3.93, 0.68, 22.46], [6.48, 0.91, 21.62], [2.93, 8.57, 21.63], [4.69, 0.33, 20.32], [2.33, 0.54, 20.23], [3.85, 8.06, 19.61], [3.26, 2.52, 19.58], [1.54, 0.93, 31.1], [9.71, 2.63, 31.17], [2.56, 2.85, 30.52], [8.78, 0.7, 30.29], [0.8, 2.29, 29.01], [8.2, 2.5, 29.02], [9.56, 0.3, 28.21], [9.2, 4.38, 28.13], [1.54, 0.88, 26.88], [0.01, 2.62, 26.83], [2.58, 2.86, 26.03], [8.79, 0.74, 25.97], [0.82, 2.28, 24.7], [8.2, 2.5, 24.65], [9.54, 0.3, 23.83], [9.2, 4.38, 23.79], [1.52, 0.87, 22.54], [9.78, 2.62, 22.47], [2.55, 2.88, 21.68], [8.8, 0.73, 21.6], [0.77, 2.23, 20.37], [8.18, 2.48, 20.19], [9.71, 0.22, 19.48], [9.22, 4.4, 19.54]], "relaxed_positions_A": [[0.78, 4.26, 7.29], [1.67, 1.85, 7.23], [3.24, 4.17, 7.92], [4.15, 1.75, 8.13], [1.73, 0.76, 9.63], [0.75, 3.23, 9.62], [4.11, 0.78, 10.5], [3.15, 3.18, 10.57], [0.7, 4.19, 11.97], [1.68, 1.68, 12.04], [3.18, 4.14, 12.93], [4.17, 1.76, 12.96], [1.74, 0.71, 14.42], [0.76, 3.2, 14.57], [4.15, 0.72, 15.24], [3.13, 3.11, 15.41], [0.77, 4.28, 17.0], [1.84, 1.88, 17.49], [3.35, 4.19, 17.7], [4.43, 1.62, 17.58], [0.78, 9.15, 7.29], [1.67, 6.74, 7.23], [3.24, 9.06, 7.92], [4.15, 6.64, 8.13], [1.73, 5.65, 9.63], [0.75, 8.12, 9.62], [4.11, 5.67, 10.5], [3.15, 8.07, 10.57], [0.7, 9.08, 11.97], [1.68, 6.57, 12.04], [3.18, 9.03, 12.9], [4.18, 6.63, 12.95], [1.71, 5.59, 14.42], [0.73, 8.14, 14.5], [4.13, 5.62, 15.28], [3.14, 8.03, 15.3], [0.68, 9.19, 16.94], [1.64, 6.71, 16.94], [3.11, 9.21, 17.56], [4.01, 6.67, 17.63], [5.67, 4.26, 7.29], [6.56, 1.85, 7.23], [8.13, 4.17, 7.92], [9.04, 1.75, 8.13], [6.62, 0.76, 9.63], [5.64, 3.23, 9.62], [9.0, 0.78, 10.5], [8.04, 3.18, 10.57], [5.59, 4.19, 11.97], [6.57, 1.68, 12.04], [8.11, 4.14, 12.94], [9.09, 1.76, 13.01], [6.67, 0.7, 14.42], [5.67, 3.18, 14.43], [9.05, 0.78, 15.4], [8.05, 3.15, 15.44], [5.62, 4.16, 16.75], [6.81, 1.5, 17.04], [7.92, 4.19, 17.71], [9.18, 1.89, 17.92], [5.67, 9.15, 7.29], [6.56, 6.74, 7.23], [8.13, 9.06, 7.92], [9.04, 6.64, 8.13], [6.62, 5.65, 9.63], [5.64, 8.12, 9.62], [9.0, 5.67, 10.5], [8.04, 8.07, 10.57], [5.59, 9.08, 11.97], [6.57, 6.57, 12.04], [8.11, 9.03, 12.94], [9.07, 6.65, 13.02], [6.66, 5.59, 14.41], [5.72, 8.05, 14.43], [9.03, 5.64, 15.42], [8.04, 7.99, 15.49], [5.61, 8.99, 16.75], [6.49, 6.55, 17.12], [8.01, 8.9, 17.83], [9.17, 6.7, 17.94], [7.39, 2.91, 31.18], [5.78, 4.61, 31.24], [8.42, 4.84, 30.6], [4.85, 2.68, 30.37], [6.66, 4.27, 29.09], [4.27, 4.48, 29.1], [5.63, 2.28, 28.29], [5.27, 6.36, 28.21], [7.39, 2.87, 26.95], [5.87, 4.6, 26.91], [8.43, 4.84, 26.1], [4.86, 2.72, 26.05], [6.67, 4.27, 24.77], [4.28, 4.48, 24.73], [5.63, 2.28, 23.92], [5.28, 6.38, 23.88], [7.39, 2.85, 22.59], [5.87, 4.6, 22.56], [8.46, 4.85, 21.72], [4.88, 2.71, 21.71], [6.67, 4.23, 20.46], [4.3, 4.48, 20.33], [5.66, 2.34, 19.55], [5.39, 6.36, 19.64], [9.35, 6.82, 31.18], [7.74, 8.52, 31.24], [0.59, 8.75, 30.6], [6.81, 6.59, 30.37], [8.61, 8.19, 29.09], [6.23, 8.4, 29.1], [7.58, 6.19, 28.29], [7.23, 0.5, 28.21], [9.34, 6.78, 26.95], [7.82, 8.51, 26.91], [0.61, 8.76, 26.1], [6.82, 6.63, 26.05], [8.63, 8.18, 24.77], [6.23, 8.39, 24.73], [7.59, 6.2, 23.91], [7.24, 0.5, 23.85], [9.36, 6.8, 22.57], [7.84, 8.53, 22.5], [0.63, 8.74, 21.69], [6.85, 6.63, 21.7], [8.65, 8.18, 20.33], [6.26, 8.42, 20.27], [7.6, 6.15, 19.61], [7.22, 0.58, 19.45], [3.48, 4.87, 31.18], [1.87, 6.57, 31.24], [4.51, 6.8, 30.6], [0.94, 4.64, 30.37], [2.75, 6.23, 29.09], [0.36, 6.44, 29.1], [1.72, 4.24, 28.29], [1.36, 8.32, 28.21], [3.48, 4.82, 26.95], [1.95, 6.56, 26.91], [4.52, 6.8, 26.1], [0.95, 4.68, 26.05], [2.76, 6.22, 24.77], [0.37, 6.44, 24.73], [1.71, 4.24, 23.92], [1.37, 8.33, 23.86], [3.48, 4.83, 22.6], [1.96, 6.57, 22.54], [4.54, 6.79, 21.76], [0.97, 4.68, 21.69], [2.79, 6.2, 20.43], [0.45, 6.45, 20.24], [1.7, 4.23, 19.54], [1.52, 8.34, 19.44], [5.44, 8.78, 31.18], [3.83, 0.7, 31.24], [6.46, 0.93, 30.6], [2.9, 8.55, 30.37], [4.7, 0.36, 29.09], [2.32, 0.57, 29.1], [3.67, 8.15, 28.29], [3.32, 2.45, 28.21], [5.43, 8.73, 26.95], [3.91, 0.69, 26.91], [6.47, 0.93, 26.1], [2.91, 8.59, 26.05], [4.72, 0.36, 24.77], [2.32, 0.57, 24.73], [3.67, 8.16, 23.91], [3.32, 2.47, 23.86], [5.45, 8.75, 22.58], [3.91, 0.71, 22.52], [6.49, 0.94, 21.69], [2.92, 8.59, 21.68], [4.71, 0.37, 20.38], [2.35, 0.58, 20.28], [3.85, 8.1, 19.65], [3.27, 2.55, 19.61], [1.53, 0.96, 31.18], [9.7, 2.66, 31.24], [2.55, 2.88, 30.6], [8.76, 0.72, 30.37], [0.79, 2.32, 29.09], [8.18, 2.53, 29.1], [9.54, 0.32, 28.29], [9.18, 4.41, 28.21], [1.52, 0.91, 26.95], [-0.0, 2.65, 26.91], [2.56, 2.89, 26.1], [8.78, 0.77, 26.05], [0.81, 2.31, 24.77], [8.19, 2.53, 24.73], [9.53, 0.33, 23.9], [9.19, 4.42, 23.86], [1.51, 0.9, 22.58], [9.77, 2.64, 22.52], [2.55, 2.91, 21.73], [8.79, 0.74, 21.63], [0.78, 2.27, 20.41], [8.18, 2.51, 20.23], [9.72, 0.26, 19.52], [9.24, 4.43, 19.56]], "largest_force_eV_per_A": 0.021}, "run_times": ["structure search with the learned potential PET-MAD and D3 (200 atoms): 439 s on 16 vCPUs (Intel Xeon).", "r²SCAN+rVV10 relaxation of a slab in our DFT code, 3 runs (80 to 200 atoms): 92 to 501 s each on 16 vCPUs (AMD EPYC).", "r²SCAN+rVV10 single point of a slab in our DFT code (200 atoms): 299 s on 60 vCPUs (AMD EPYC).", "r²SCAN+rVV10 single point of a slab in our DFT code, 2 runs (80 to 120 atoms): 93 to 95 s each on 16 vCPUs (AMD EPYC, Intel Xeon)."]}